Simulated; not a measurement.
{"formula": "SbOF3", "space_group": "P-1", "property": "Mössbauer parameters", "of": {"nucleus": "121Sb"}, "method": {"name": "r²SCAN+rVV10", "program": "dft", "known_error": "In our tests its isomer shifts missed 16 measured ones by 0.5 mm/s on average, and its quadrupole couplings missed 83 measured ones of various elements, three of them Sb's, by 10% in the median."}, "notes": ["The parameters are for atoms at rest. Velocities are for the γ ray of 37.13 keV. The coupling is eQVzz, for the ground level's tabulated quadrupole moment Q of −543 mb (Stone, IAEA, INDC(NDS)-0833, 2021). A site's number counts its element's sites in the structure's order.", "The isomer shift is against InSb, from the density at the nucleus by a straight line that is fitted to the measured shifts of 16 sites. In our tests that line put InSb itself at +0.47 mm/s, and not at zero. How well it ranks similar crystals hasn't been tested.", "Spin–orbit coupling is left out, which can move the gradients at and beside Sb. In our tests it moved some heavy elements' by next to nothing, and Bi's in Bi₂Se₃ by over half.", "Where the asymmetry is near 1, the signs and Vzz's axis say little.", "The remaining notes are on the crystal's structure and ground state.", "The gap of a halide in r²SCAN+rVV10 is typically 25 to 35% too narrow, by our tests."], "caution": "The crystal's structure or ground state is in some doubt; see the notes after the results.", "structure": {"cell": {"a": 5.428, "b": 7.787, "c": 8.277, "alpha": 95.44, "beta": 115.02, "gamma": 100.42}, "sites": [["Sb", "2i", 0.0284, 0.0281, 0.2103], ["Sb", "2i", 0.0877, 0.3159, 0.5736], ["O", "2i", 0.0314, 0.7688, 0.6785], ["O", "2i", 0.1288, 0.8903, 0.3969], ["F", "2i", 0.0641, 0.8587, 0.0159], ["F", "2i", 0.184, 0.4475, 0.8003], ["F", "2i", 0.2336, 0.559, 0.5192], ["F", "2i", 0.3437, 0.1038, 0.9061], ["F", "2i", 0.4011, 0.1293, 0.2699], ["F", "2i", 0.4458, 0.2766, 0.6463]], "relaxed_in": "r²SCAN+rVV10", "starting_structure": "a calculated one from the Alexandria database"}, "values": {"sites": {"Sb1": {"isomer_shift_mm_per_s": 8.84, "quadrupole_coupling_mm_per_s": 4.56, "Vzz_1e21_V_per_m2": -10.4, "asymmetry": 0.83, "Vzz_axis": "at 13° to its shortest bond (to F)"}, "Sb2": {"isomer_shift_mm_per_s": 8.75, "quadrupole_coupling_mm_per_s": 6.86, "Vzz_1e21_V_per_m2": -15.6, "asymmetry": 0.73, "Vzz_axis": "along its bonds to F and O"}}, "mean_isomer_shift_mm_per_s": 8.79}, "ground_state": {"method": "r²SCAN+rVV10", "program": "dft", "energy_above_hull_meV_per_atom": 33, "magnetic_order": "none"}, "notes_on_the_results": {"notes": ["By Löwdin's projections, Sb1's valence shell holds 0.93 s and 1.55 p electrons, of which the p orbital along the axis of Vzz holds 0.50 electrons, and the two across it 0.53 each on average; Sb2's valence shell holds 0.93 s and 1.55 p electrons, of which the p orbital along the axis of Vzz holds 0.52 electrons, and the two across it 0.51 each on average. These counts move charge from anions to cations, so they compare only between sites with like neighbours, and to about 0.03 electron. In our tests an imbalance of under 0.2 electron followed the gradient poorly. In a few test crystals an s electron was worth about −19 mm/s of shift, and a p electron +1.", "The remaining notes are on the crystal's structure and ground state.", "The crystal's relaxation moved far from the starting structure.", "Another structure of this formula, one built by analogy with a form of IOF₃, in space group P2_12_12_1, whose strongest bonds, judged by their lengths, form a three-dimensional network, lies 27 meV per atom below the crystal."]}, "run_times": {"this_property": ["r²SCAN+rVV10 single point with electric field gradients (20 atoms, 140 k-points): 19 s on 16 vCPUs (AMD EPYC).", "r²SCAN+rVV10 single point (20 atoms, 140 k-points): 21 s on 16 vCPUs (AMD EPYC).", "Together these used 11 vCPU-minutes."]}}